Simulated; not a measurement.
{"formula": "Sr3TaAs3O", "space_group": "Pnma", "property": "Bader charges", "method": {"name": "r²SCAN+rVV10, with Bader's analysis of the density", "program": "our DFT code", "known_error": "In our tests on over 100 crystals, our DFT code's and VASP's mean charges of an element differed by 0.01 e in the median, and by about 0.3 e at most, in perchlorates, where our DFT code's match a calculation with all the electrons."}, "notes": ["A Bader charge is not an oxidation state: in a salt it's usually smaller, and in an alloy it also counts how the atoms share the space.", "Our own script averages the atoms' charges, and gives any maximum of the density on a bond between two like atoms of a non-metal or metalloid to those atoms.", "The values leave out spin–orbit coupling.", "The remaining notes are on the crystal's structure and ground state.", "The gap in r²SCAN+rVV10 is typically 20 to 30% too narrow, by our tests."], "structure": {"cell": {"a": 6.392, "b": 10.68, "c": 12.94}, "sites": [["Sr", "4c", 0.2321, 0.25, 0.1287], ["Sr", "8d", 0.2471, 0.5436, 0.3717], ["Ta", "4c", 0.1584, 0.25, 0.5488], ["As", "4c", 0.2366, 0.25, 0.3642], ["As", "8d", 0.2378, 0.5481, 0.1238], ["O", "4c", 0.3657, 0.25, 0.9456]], "relaxed_in": "r²SCAN+rVV10", "starting_structure": "a measured one from the Crystallography Open Database"}, "values": {"mean_charges_e": {"Sr": 1.48, "Ta": 1.75, "As": -1.62, "O": -1.33}, "mean_basin_volumes_Å3": {"Sr": 20.1, "Ta": 17.1, "As": 42.0, "O": 17.3}}, "ground_state": {"method": "r²SCAN+rVV10", "program": "our DFT code", "energy_above_hull_meV_per_atom": 0, "magnetic_order": "none"}, "run_times": {"this_property": ["Our DFT code, r²SCAN+rVV10 single point with Bader charges (32 atoms, 54 k-points): 38 s on 16 vCPUs (AMD EPYC)."]}}